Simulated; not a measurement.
{"material": "YNi on 3C-SiC(110)", "family": "contacts to silicon carbide", "design": {"semiconductor": "3C-SiC", "face": "(110)", "contact": "YNi"}, "name": "YNi on 3C-SiC(110)", "semiconductor": "3C-SiC", "semiconductor_face": "(110)", "contact": "YNi", "contact_structure": "relaxed from COD 2106095", "contact_space_group": "Pnma", "spin": "none, so any magnetic order is left out", "terminating_element": null, "segregated_element": null, "method": "Periodic cells of alternating semiconductor and contact, each with two interfaces and its own orientation of the contact, which takes the strain. The learned potential PET-MAD chose each cell's endings and arrangement. Our DFT code then relaxed all but the semiconductor's middle in r²SCAN (PAW, 480 eV). A barrier joins r²SCAN's Fermi level to the bulk's HSE06 band edges through the electrostatic potential in that middle, with spin–orbit coupling in the valence edge. It and the interface energy are means of the cell's two interfaces. The interface energy is against the bulk semiconductor and the strained contact, whose strain energy is the learned potential's, at the chemical potentials given, and against the pure element for any added atoms. A relaxation has settled once its forces are under 0.12 eV/Å and the next step promises under 0.03 eV, or once they are under 0.35 eV/Å and two steps have gained under 0.03 eV.", "check_against_measurements": {"summary": "This method failed its comparison with measurements on such contacts. Against 8 published barriers of cleanly laid or reacted contacts on bare 6H-SiC, it was 0.39 eV off (root mean square), and 0.18 eV too high on average. Seven more, on oxygen-covered 3C-SiC, were 0.71 eV too low. Over all 15, the difference between two contacts was 0.51 eV off, which is worse than the 0.41 eV of predicting none, and had the right sign in only 12 of 23 pairs that differ by 0.2 eV or more. Most compounds, and interface energies, are unchecked. The calculated gaps are 0.11 to 0.14 eV under the measured ones in Hara's thesis (Kyoto University). So these values are this method's, and aren't known to be a real contact's.", "properties": {}}, "notes": ["with one cell, the barrier is that of the arrangement found, and another search could give a different one", "every interface is clean and at 0 K; the search lets the outer 3 to 4 Å of each crystal mix, which for a reactive metal can take up most or all of the contact, as that may be only 11 Å thick", "the search is short and can miss the lowest arrangement, and the barriers have no image lowering or band bending", "the k-mesh is shifted to leave out the zone's centre, so states at a band's very edge aren't sampled; a negative barrier means that the Fermi level lies in the band, and its size is rough", "VASP supplied the band edges' small steps from the k-mesh to the true extrema, and the spin–orbit shift"], "electron_barrier_eV": 0.47, "hole_barrier_eV": 1.75, "hse06_band_gap_eV": 2.22, "interface_energy_J_per_m2": 1.09, "values_are": "means over the cells", "cells_without_a_result": 0, "barrier_standard_error_eV": 0.27, "barrier_standard_error_is": "from the 0.27 eV by which such a contact's cells usually scatter", "chemical_potentials_against_the_elements_eV": {"Si": -0.36, "C": -0.36, "Y": -0.39, "Ni": -0.39}, "cells": [{"contact_face": "(010)", "contact_strains_percent": [4.8, -2.8], "area_angstrom2": 40.2, "formula": "C33Ni14Si38Y14", "electron_barrier_eV": 0.47, "hole_barrier_eV": 1.75, "interface_energy_J_per_m2": 1.09, "rough_electron_barriers_at_the_semiconductors_upper_and_lower_faces_from_the_field_in_its_middle_eV": [0.21, 0.74], "k_mesh": [6, 4, 1], "largest_force_eV_per_angstrom": 0.063, "relaxation_settled": true, "thickest_mixed_layer_angstrom": 0.0, "contact_atoms": 28, "contact_atoms_over_3.6_angstrom_from_the_semiconductors": 16, "structure_from_the_learned_potential": {"lattice_angstrom": [[3.079, 4.354, 0.0], [-6.157, 4.354, 0.0], [3.32, -0.513, 32.803]], "species": ["Ni", "Ni", "Y", "Y", "Y", "Ni", "Y", "Ni", "Si", "Si", "Si", "C", "Si", "C", "Si", "C", "C", "Si", "Si", "C", "C", "Si", "Si", "C", "Si", "C", "Si", "C", "Si", "C", "Si", "C", "Si", "C", "Si", "C", "Si", "C", "Si", "C", "Si", "C", "Si", "C", "Si", "C", "Si", "C", "Si", "C", "Si", "C", "Si", "C", "Si", "C", "Si", "C", "Si", "C", "Si", "C", "Si", "C", "Si", "C", "Si", "C", "Si", "C", "Si", "C", "C", "Si", "Si", "C", "Si", "Si", "Si", "Ni", "Ni", "Y", "Y", "Ni", "Y", "Y", "Ni", "Ni", "Y", "Y", "Ni", "Y", "Y", "Ni", "Ni", "Ni", "Y", "Y", "Ni"], "cartesian_positions_angstrom": [[-1.289, 6.554, -13.042], [-0.396, 1.207, -12.971], [0.192, 3.947, -12.984], [-3.705, 5.087, -12.932], [-2.298, 2.427, -11.127], [-1.544, 5.404, -10.839], [-3.075, 7.923, -10.791], [0.912, 1.872, -10.744], [0.128, 4.117, -10.063], [-3.453, 4.778, -9.937], [-1.576, 6.513, -8.567], [-3.113, 3.308, -8.556], [-4.556, 6.566, -8.411], [-3.059, 7.631, -8.422], [-1.544, 2.18, -8.408], [0.002, 3.226, -8.398], [-1.533, 5.434, -6.98], [-6.144, 4.344, -6.951], [-3.076, 4.354, -6.953], [1.528, 5.432, -6.911], [-4.612, 5.428, -6.913], [-0.006, 4.354, -6.905], [-1.544, 6.532, -5.41], [-3.077, 3.265, -5.406], [-4.611, 6.531, -5.382], [-3.079, 7.625, -5.384], [-1.54, 2.18, -5.377], [-0.001, 3.263, -5.38], [-3.079, 4.354, -3.848], [-1.539, 5.442, -3.848], [-6.157, 4.354, -3.848], [-4.618, 5.442, -3.848], [0.0, 4.354, -3.848], [-1.539, 1.088, -3.848], [-1.539, 6.531, -2.309], [-3.079, 3.265, -2.309], [-4.618, 6.531, -2.309], [-3.079, 7.619, -2.309], [-1.539, 2.177, -2.309], [0.0, 3.265, -2.309], [-3.079, 4.354, -0.77], [-1.539, 5.442, -0.77], [-6.157, 4.354, -0.77], [-4.618, 5.442, -0.77], [0.0, 4.354, -0.77], [-1.539, 1.088, -0.77], [-1.539, 6.531, 0.77], [-3.079, 3.265, 0.77], [-4.618, 6.531, 0.77], [-3.079, 7.619, 0.77], [-1.539, 2.177, 0.77], [0.0, 3.265, 0.77], [-3.079, 4.354, 2.309], [-1.539, 5.442, 2.309], [-6.157, 4.354, 2.309], [-4.618, 5.442, 2.309], [0.0, 4.354, 2.309], [-1.539, 1.088, 2.309], [-1.539, 6.531, 3.848], [-3.079, 3.265, 3.848], [-4.618, 6.531, 3.848], [-3.079, 7.619, 3.848], [-1.539, 2.177, 3.848], [0.0, 3.265, 3.848], [-3.072, 4.34, 5.366], [-1.528, 5.405, 5.403], [-6.151, 4.373, 5.381], [-4.618, 5.437, 5.329], [0.003, 4.332, 5.418], [-1.55, 1.095, 5.444], [-4.552, 6.565, 6.803], [-3.029, 7.613, 6.842], [-3.117, 3.276, 6.939], [-1.54, 6.461, 6.973], [-1.557, 2.142, 7.049], [0.007, 3.243, 7.025], [-3.624, 4.759, 8.064], [-0.144, 4.478, 8.585], [-2.724, 7.964, 8.708], [-1.967, 5.726, 9.18], [1.793, 4.839, 9.646], [-2.735, 2.877, 9.766], [1.024, 1.97, 9.771], [-3.27, 5.033, 11.694], [-0.372, 4.556, 11.709], [-2.671, 7.8, 11.686], [-1.019, 1.711, 11.807], [-2.146, 5.772, 13.746], [-2.788, 3.009, 13.743], [1.121, 1.883, 13.741], [1.764, 4.765, 13.79], [-0.359, 4.554, 15.762], [-2.668, 7.82, 15.777], [-3.278, 5.039, 15.775], [-1.021, 1.709, 15.775], [-2.139, 5.767, 17.775], [-2.763, 2.997, 17.796], [1.094, 1.898, 17.797], [1.752, 4.76, 17.779]]}, "structure_relaxed_in_r2scan": {"lattice_angstrom": [[3.079, 4.354, 0.0], [-6.157, 4.354, 0.0], [3.305, -0.469, 32.705]], "species": ["Ni", "Ni", "Y", "Y", "Y", "Ni", "Y", "Ni", "Si", "Si", "Si", "C", "Si", "C", "Si", "C", "C", "Si", "Si", "C", "C", "Si", "Si", "C", "Si", "C", "Si", "C", "Si", "C", "Si", "C", "Si", "C", "Si", "C", "Si", "C", "Si", "C", "Si", "C", "Si", "C", "Si", "C", "Si", "C", "Si", "C", "Si", "C", "Si", "C", "Si", "C", "Si", "C", "Si", "C", "Si", "C", "Si", "C", "Si", "C", "Si", "C", "Si", "C", "Si", "C", "C", "Si", "Si", "C", "Si", "Si", "Si", "Ni", "Ni", "Y", "Y", "Ni", "Y", "Y", "Ni", "Ni", "Y", "Y", "Ni", "Y", "Y", "Ni", "Ni", "Ni", "Y", "Y", "Ni"], "cartesian_positions_angstrom": [[-1.298, 6.521, -13.019], [-0.325, 1.216, -12.917], [0.22, 3.924, -12.929], [-3.661, 4.992, -12.924], [-2.247, 2.412, -11.068], [-1.517, 5.4, -10.803], [-3.066, 7.939, -10.803], [0.993, 1.84, -10.719], [0.186, 4.142, -10.034], [-3.436, 4.766, -9.927], [-1.586, 6.526, -8.575], [-3.13, 3.33, -8.565], [-4.57, 6.57, -8.422], [-3.074, 7.631, -8.425], [-1.566, 2.175, -8.4], [-0.01, 3.226, -8.403], [-1.537, 5.439, -6.976], [-6.151, 4.35, -6.951], [-3.084, 4.359, -6.953], [1.518, 5.434, -6.902], [-4.621, 5.435, -6.911], [-0.017, 4.355, -6.902], [-1.548, 6.535, -5.414], [-3.08, 3.266, -5.404], [-4.614, 6.534, -5.386], [-3.083, 7.627, -5.384], [-1.545, 2.181, -5.378], [-0.005, 3.261, -5.376], [-3.079, 4.354, -3.848], [-1.539, 5.442, -3.848], [-6.157, 4.354, -3.848], [-4.618, 5.442, -3.848], [0.0, 4.354, -3.848], [-1.539, 1.088, -3.848], [-1.539, 6.531, -2.309], [-3.079, 3.265, -2.309], [-4.618, 6.531, -2.309], [-3.079, 7.619, -2.309], [-1.539, 2.177, -2.309], [0.0, 3.265, -2.309], [-3.079, 4.354, -0.77], [-1.539, 5.442, -0.77], [-6.157, 4.354, -0.77], [-4.618, 5.442, -0.77], [0.0, 4.354, -0.77], [-1.539, 1.088, -0.77], [-1.539, 6.531, 0.77], [-3.079, 3.265, 0.77], [-4.618, 6.531, 0.77], [-3.079, 7.619, 0.77], [-1.539, 2.177, 0.77], [0.0, 3.265, 0.77], [-3.079, 4.354, 2.309], [-1.539, 5.442, 2.309], [-6.157, 4.354, 2.309], [-4.618, 5.442, 2.309], [0.0, 4.354, 2.309], [-1.539, 1.088, 2.309], [-1.539, 6.531, 3.848], [-3.079, 3.265, 3.848], [-4.618, 6.531, 3.848], [-3.079, 7.619, 3.848], [-1.539, 2.177, 3.848], [0.0, 3.265, 3.848], [-3.077, 4.346, 5.362], [-1.534, 5.409, 5.396], [-6.154, 4.377, 5.391], [-4.624, 5.446, 5.334], [-0.004, 4.338, 5.417], [-1.554, 1.099, 5.436], [-4.566, 6.569, 6.83], [-3.047, 7.621, 6.859], [-3.142, 3.293, 6.927], [-1.56, 6.47, 6.971], [-1.576, 2.18, 7.014], [-0.01, 3.262, 7.037], [-3.628, 4.744, 8.083], [-0.143, 4.48, 8.602], [-2.696, 7.966, 8.724], [-1.963, 5.725, 9.163], [1.804, 4.83, 9.664], [-2.712, 2.845, 9.76], [1.088, 1.958, 9.797], [-3.222, 5.032, 11.711], [-0.371, 4.5, 11.728], [-2.634, 7.785, 11.68], [-1.018, 1.699, 11.809], [-2.108, 5.738, 13.752], [-2.798, 2.987, 13.742], [1.142, 1.867, 13.724], [1.798, 4.748, 13.767], [-0.346, 4.517, 15.748], [-2.657, 7.808, 15.743], [-3.256, 5.045, 15.762], [-1.047, 1.678, 15.754], [-2.111, 5.754, 17.744], [-2.787, 3.001, 17.762], [1.11, 1.884, 17.755], [1.783, 4.746, 17.733]]}}], "notes_on_the_results": {"notes": ["the chemical potentials given are in the middle of the range that the two crystals allow; the search could add or remove atoms at those, as if from a reservoir, and the interface energy includes what that gained; had the two crystals been their only source, with pure elements left over, the same cells would give about 1.4 J/m², or less if those elements reacted in turn"]}, "run_times": ["structure search with the learned potential PET-MAD (99 atoms): 585 s on 16 vCPUs (AMD EPYC).", "r²SCAN relaxation in our DFT code (99 atoms): 180 s on 16 vCPUs (AMD EPYC).", "r²SCAN single point in our DFT code (99 atoms): 179 s on 16 vCPUs (AMD EPYC)."]}